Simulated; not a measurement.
{"formula": "MgMn2SnO6", "space_group": "R3", "property": "band gap", "method": {"name": "HSE06, without phonons or spin–orbit coupling, but for the values that name the coupling", "program": "dft", "known_error": "In our tests on 44 magnetic insulators of 3d metals, HSE06 missed the measured gap, mostly an edge of absorption, by 0.7 eV on average, and was usually too wide."}, "notes": ["The least direct gap is taken within one spin.", "HSE06's band edges were sought on its k-mesh, at points where the ground state's bands lie at or near their edges, and where its own levels pointed to a narrower gap. So a place that symmetry doesn't fix is usually taken from those bands, and is only rough.", "That is with the moments along c, and is only an estimate, since a magnet's band edges may be other states in the two methods.", "Coordinates of k are in the reciprocal axes of the conventional cell.", "The remaining notes are on the crystal's structure and ground state.", "r²SCAN+U can choose the wrong magnetic order, or give one to a crystal that really has none."], "structure": {"cell": {"a": 5.167, "c": 14.057}, "sites": [["Mg", "3a", 0, 0, 0], ["Mn", "3a", 0, 0, 0.2036], ["Mn", "3a", 0, 0, 0.7166], ["Sn", "3a", 0, 0, 0.5102], ["O", "9b", 0.0053, 0.2922, 0.1134], ["O", "9b", 0.0338, 0.6954, 0.2724]], "relaxed_in": "r²SCAN+U (U = 1.7 eV on Mn)", "starting_structure": "a calculated one from the Alexandria database"}, "values": {"band_gap_eV": 1.61, "gap_type": "indirect", "valence_top_at": "zone-boundary point k = (0.5, 0, 0.5)", "conduction_bottom_at": "near k = (0.17, 0.24, 0.88)", "least_direct_gap_eV": 1.74, "least_direct_gap_at": "zone-boundary point k = (0.5, 0, 0.5)", "band_gap_with_spin_orbit_eV": 1.61, "sizes_of_the_largest_moments_within_atomic_spheres_μB": {"Mn": 4.09}}, "ground_state": {"method": "r²SCAN+U", "program": "dft", "energy_above_hull_meV_per_atom": 53, "band_gap_eV": 0.79, "band_gap_with_spin_orbit_eV": 0.79, "magnetic_order": "ferromagnetic"}, "notes_on_the_results": {"notes": ["Both edges belong to the majority spin.", "Spin–orbit coupling doesn't change the gap in r²SCAN+U on this structure, and so is taken not to change HSE06's."]}, "run_times": {"this_property": ["HSE06 single point with band energies (10 atoms, 4×4×4 k-mesh, bands at 2 k-points, spin-polarised): 36 s on 16 vCPUs (AMD EPYC)."]}}